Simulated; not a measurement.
{"formula": "LaPt3Ga2", "space_group": "P6/mmm", "property": "Bader charges", "method": {"name": "r²SCAN, with Bader's analysis of the density", "program": "our DFT code", "known_error": "In our tests on over 100 crystals, our DFT code's and VASP's mean charges of an element differed by 0.01 e in the median, and by about 0.3 e at most, in perchlorates, where our DFT code's match a calculation with all the electrons."}, "notes": ["A Bader charge is not an oxidation state: in a salt it's usually smaller, and in an alloy it also counts how the atoms share the space.", "Our own script averages the atoms' charges, and gives any maximum of the density on a bond between two like atoms of a non-metal or metalloid to those atoms.", "Electrons between the atoms, as in an electride, count as an atom's unless the density has a maximum there.", "The values leave out spin–orbit coupling."], "structure": {"cell": {"a": 5.632, "c": 3.997}, "sites": [["La", "1a", 0, 0, 0], ["Pt", "3g", 0.5, 0, 0.5], ["Ga", "2c", "1/3", "2/3", 0]], "relaxed_in": "r²SCAN", "starting_structure": "a calculated one from the Materials Project"}, "values": {"mean_charges_e": {"La": 1.7, "Pt": -0.95, "Ga": 0.57}, "mean_basin_volumes_Å3": {"La": 21.0, "Pt": 21.4, "Ga": 12.3}}, "ground_state": {"method": "r²SCAN", "program": "our DFT code", "energy_above_hull_meV_per_atom": 0, "magnetic_order": "none"}, "run_times": {"this_property": ["Our DFT code, r²SCAN single point with Bader charges (6 atoms, 972 k-points): 15 s on 4 vCPUs (AMD EPYC)."]}}